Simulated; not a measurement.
{"formula": "Sr2YbMoO6", "space_group": "P2_1/c", "property": "magnetic ground state among collinear orders", "method": {"name": "r²SCAN+U (U = 2.7 eV on Mo)", "program": "dft", "known_error": "On oxides and halides with a U in our tests, it told rightly whether a magnet has a net moment or is an antiferromagnet in 158 of 184, missed measured ordered moments by 0.3 μB on average, and gave an order to 10 of 11 that really have none."}, "notes": ["The moments are spins alone, and a site's is that within a sphere whose radius is about 0.4 of its atom's shortest bond. That holds only a third to three quarters of a 4d or 5d ion's spin.", "r²SCAN binds trivalent Yb too weakly, by about 0.6 eV for each Yb atom beyond its usual error, and divalent YbCl₂ by 0.4, in our tests against measurement. It also puts Yb's filled 4f levels too high, which narrows the gap of a compound of divalent Yb or closes it.", "Beside the open 4f shell of trivalent Ce, Eu or Yb, the gap in r²SCAN+U usually opens at the 4f levels, and was 4 to 8 times too narrow in our tests on five oxides."], "caution": "Some of these results are doubtful; see the notes after them.", "structure": {"cell": {"a": 5.761, "b": 5.788, "c": 9.974, "beta": 124.74}, "sites": [["Sr", "4e", 0.2569, 0.0343, 0.752], ["Yb", "2a", 0, 0, 0], ["Mo", "2d", 0.5, 0, 0.5], ["O", "4e", 0.1894, 0.0174, 0.2632], ["O", "4e", 0.2681, 0.694, 0.0354], ["O", "4e", 0.3421, 0.2229, 0.0401]], "relaxed_in": "r²SCAN+U (U = 2.7 eV on Mo)", "starting_structure": "a calculated one from the Open Quantum Materials Database"}, "values": {"magnetic_order": "ferrimagnetic", "kind_of_order_is_decided_in_this_method": true, "net_moment_μB_per_formula_unit": 0.0, "site_moments_μB": {"Yb": 0.81, "Mo": -0.48}, "list_of_orders": [{"order": "the ground state's order (spins opposed in none of the Mo–Mo pairs at 5.76 Å, none at 5.79 Å and all of the Mo–Yb pairs at 4.08 Å)", "energy_meV_per_magnetic_atom": 0}, {"order": "spins opposed in 1/3 of the Mo–Mo pairs at 5.76 Å, none at 5.79 Å and all of the Mo–Yb pairs at 4.08 Å", "energy_meV_per_magnetic_atom": 10.8}, {"order": "spins opposed in 2/3 of the Mo–Mo pairs at 5.76 Å, none at 5.79 Å and half of the Mo–Yb pairs at 4.08 Å", "energy_meV_per_magnetic_atom": 11.1}, {"order": "spins opposed in all of the Mo–Mo pairs at 5.76 Å, none at 5.79 Å and half of the Mo–Yb pairs at 4.08 Å", "energy_meV_per_magnetic_atom": 22}]}, "ground_state": {"method": "r²SCAN+U", "program": "dft", "energy_above_hull_meV_per_atom": 0}, "notes_on_the_results": {"notes": ["By their coarse meshes of k-points, the list's energies can be several meV off.", "Spins are opposed in all of the Mo–Yb pairs at 4.08 Å and in all at 4.10 Å.", "This is the lowest state found from 18 collinear starts. The list's distances and energies, per Yb or Mo atom, are from rougher runs with fewer k-points, on the structure relaxed from parallel spins. Some spins of a parallel start turned over by themselves, so there is no relaxed parallel state to compare with. The list leaves out further states, from +11.2 up.", "The electrons with a U may settle in several states, and this is the lowest that a search found in this cell.", "Its bands and formation energy have no values with spin–orbit coupling, since the run with it ended with other moments than the run without, which may or may not be the coupling's doing.", "The sizes of their spin moments in μB with the coupling, and in brackets without it, are: Yb 0.77 (0.81), Mo 0.50 (0.48), net 1.70 (0.00) per formula unit."]}}